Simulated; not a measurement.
{"material": "amorphous Ca₀.₈Nb₀.₂O₁.₁₁N₀.₁₂ on 4H-SiC", "family": "amorphous insulators on GaN and silicon carbide", "design": {"channel": "4H-SiC", "host": "Ca", "guest": "Nb", "share": 0.2, "nitrogen": 0.1}, "what": "one cell of amorphous Ca₀.₈Nb₀.₂O₁.₁₁N₀.₁₂", "formula": "Ca40Nb10N6O56", "method": "Quenched from the melt with the learned potential PET-MAD, which also gave the vibrations, and relaxed with its cell in r²SCAN (our DFT code). The gap with vibrations is from one snapshot, so its difference from the gap at rest is noisy. A gap is at Γ. It passes over one filled level for every 20 anions, and up to as many empty ones that are spread over fewer than ten atoms. The optical permittivity is from r²SCAN in VASP.", "check_against_measurements": {"summary": "Barriers for holes were compared with 18 photoemission values from three groups, mostly of simple oxides on GaN. A change of insulator within one group's values was 0.63 eV off, against 1.03 eV for predicting no change, but among the metal oxides alone it was hardly better than predicting no change. Barriers for electrons failed the same check (1.6 eV off, no better than no change), and oxynitrides, the interface's own dipole and the other properties are unchecked.", "properties": {"barrier for holes": {"bar": "missed, with an error in a change of 0.63 eV, where 0.5 was allowed and predicting no change gives 1.03", "least_change_taken_as_resolved": "0.65 eV"}}, "failed": {"barrier for electrons": "an error in a change of 1.63 eV, against a bar of 0.50 and 1.60 for predicting no change"}}, "known_limit": "Against 12 measured cases on GaN and SiC, ten of this method's conduction edges were within about 0.8 eV, as often high as low. MgO's was about 3 eV too low, and that of an oxide of Al and Ti 1.5 eV too high. So a change in the barrier for electrons between insulators was no better than predicting none.", "caveats": ["By our own rule, a cell is partly crystallised if its cations' strongest Bragg peak is over half a perfect crystal's. Glassy ones have 0.15 to 0.4 of it, and some lie between.", "The hybrid's gaps of these glasses can miss those of real films by about 2 eV either way. Silica's is 9.9 eV against a measured 8.9 (Afanas'ev and Stesmans, 2000), and MgO's barriers on GaN are 2.3 eV for holes and 0.1 for electrons, against a measured 1.2 and 2.8 (Supardan and colleagues, 2019)."], "quench_ps": 13.8, "partly_crystallised": false, "gap_ev": {"r2scan": 3.156, "hse06": 4.011, "dielectric_dependent_pbe0": 5.057, "dielectric_dependent_pbe0_with_vibrations": 4.806}, "cations": {"Ca": {"anions_around": 5.6, "median_bond_angstrom": 2.382}, "Nb": {"anions_around": 4.8, "median_bond_angstrom": 1.925}}, "largest_force_left_ev_angstrom": 0.049, "structure_from_learned_potential": {"lattice_angstrom": [[12.301, 0.0, 0.0], [0.0, 12.301, 0.0], [0.0, 0.0, 12.301]], "sites_fractional": [["O", 0.4681, 0.1869, 0.3544], ["O", 0.0703, 0.7813, 0.3082], ["Nb", 0.2526, 0.9586, 0.4784], ["O", 0.6021, 0.8622, 0.5435], ["Ca", 0.8972, 0.9066, 0.1093], ["Ca", 0.8953, 0.5523, 0.6923], ["Ca", 0.1434, 0.9787, 0.1769], ["Ca", 0.1238, 0.4382, 0.2566], ["O", 0.4909, 0.6352, 0.719], ["Nb", 0.9797, 0.2847, 0.0294], ["N", 0.4191, 0.3035, 0.5919], ["Ca", 0.9724, 0.9141, 0.3939], ["Nb", 0.5078, 0.2942, 0.468], ["O", 0.649, 0.9402, 0.8768], ["O", 0.2514, 0.9124, 0.3283], ["Ca", 0.763, 0.8104, 0.8399], ["Ca", 0.5961, 0.1701, 0.2065], ["O", 0.5724, 0.4318, 0.7528], ["N", 0.1241, 0.912, 0.5395], ["Ca", 0.0955, 0.0965, 0.6081], ["O", 0.9656, 0.668, 0.5601], ["Ca", 0.3706, 0.1304, 0.6539], ["O", 0.8803, 0.3874, 0.9904], ["Ca", 0.394, 0.4578, 0.7161], ["O", 0.7241, 0.5179, 0.1038], ["O", 0.6707, 0.0661, 0.3468], ["Ca", 0.7597, 0.7718, 0.5308], ["Nb", 0.3897, 0.4208, 0.0275], ["O", 0.7403, 0.2727, 0.1603], ["O", 0.2524, 0.3699, 0.3653], ["O", 0.2017, 0.1951, 0.727], ["O", 0.8277, 0.7982, 0.3525], ["O", 0.4643, 0.5573, 0.0811], ["Ca", 0.7376, 0.1462, 0.4908], ["O", 0.85, 0.4056, 0.5797], ["O", 0.1011, 0.8542, 0.8305], ["O", 0.5053, 0.0843, 0.0626], ["O", 0.8369, 0.8712, 0.6747], ["O", 0.0108, 0.4503, 0.4157], ["Ca", 0.4581, 0.7578, 0.5727], ["Ca", 0.11, 0.5444, 0.565], ["Ca", 0.8538, 0.1438, 0.225], ["Nb", 0.5002, 0.1605, 0.93], ["Ca", 0.7003, 0.9072, 0.277], ["O", 0.3763, 0.9294, 0.5648], ["N", 0.4094, 0.2818, 0.9285], ["O", 0.2012, 0.0465, 0.0026], ["O", 0.0595, 0.475, 0.7351], ["Ca", 0.4606, 0.654, 0.9123], ["O", 0.6061, 0.7836, 0.1832], ["Ca", 0.156, 0.4954, 0.8944], ["Ca", 0.0418, 0.2961, 0.7466], ["Ca", 0.0421, 0.0242, 0.91], ["O", 0.9051, 0.0505, 0.5282], ["O", 0.2534, 0.7043, 0.1969], ["O", 0.6543, 0.3044, 0.5247], ["O", 0.4109, 0.8049, 0.0036], ["Ca", 0.7597, 0.6716, 0.2018], ["Ca", 0.9467, 0.6328, 0.3747], ["O", 0.3404, 0.5064, 0.8938], ["Ca", 0.5903, 0.9831, 0.7042], ["Ca", 0.8245, 0.573, 0.9639], ["O", 0.4493, 0.0769, 0.812], ["Ca", 0.2376, 0.3095, 0.534], ["O", 0.6491, 0.6629, 0.8763], ["O", 0.0939, 0.3081, 0.9291], ["O", 0.0031, 0.3012, 0.1761], ["Ca", 0.0683, 0.6861, 0.14], ["O", 0.9812, 0.5516, 0.2096], ["N", 0.2649, 0.4002, 0.103], ["O", 0.7658, 0.545, 0.337], ["Ca", 0.7623, 0.0664, 0.9433], ["Ca", 0.6167, 0.2587, 0.7009], ["O", 0.6427, 0.2122, 0.8989], ["O", 0.5006, 0.3413, 0.1267], ["Ca", 0.251, 0.8771, 0.9556], ["O", 0.9285, 0.1433, 0.0112], ["O", 0.8938, 0.729, 0.0477], ["Nb", 0.2183, 0.7363, 0.3374], ["Ca", 0.5708, 0.9071, 0.037], ["Ca", 0.6882, 0.3578, 0.0107], ["Ca", 0.6888, 0.4784, 0.4819], ["Ca", 0.3606, 0.2955, 0.2488], ["Ca", 0.8464, 0.4234, 0.219], ["Ca", 0.4365, 0.7189, 0.1622], ["O", 0.2451, 0.1094, 0.4997], ["O", 0.9793, 0.0083, 0.2408], ["O", 0.7421, 0.0002, 0.1203], ["Nb", 0.9387, 0.3386, 0.4814], ["Ca", 0.0175, 0.8019, 0.6655], ["O", 0.3544, 0.7215, 0.4174], ["O", 0.1688, 0.6023, 0.388], ["Ca", 0.5809, 0.478, 0.2144], ["N", 0.5097, 0.4311, 0.3903], ["N", 0.7443, 0.1039, 0.6961], ["O", 0.8597, 0.257, 0.3828], ["O", 0.0959, 0.6543, 0.9595], ["Ca", 0.2437, 0.1975, 0.9069], ["Nb", 0.0038, 0.773, 0.9249], ["O", 0.0783, 0.8592, 0.0521], ["O", 0.5461, 0.1144, 0.5822], ["O", 0.9793, 0.0987, 0.7542], ["Ca", 0.3427, 0.5193, 0.4278], ["O", 0.7687, 0.498, 0.8094], ["O", 0.7084, 0.6124, 0.6197], ["Ca", 0.5192, 0.0122, 0.4462], ["Nb", 0.8657, 0.026, 0.6745], ["Nb", 0.6403, 0.5669, 0.7517], ["O", 0.8982, 0.9125, 0.9199], ["O", 0.0481, 0.2676, 0.5603], ["O", 0.2728, 0.49, 0.5882], ["O", 0.9203, 0.701, 0.8167]]}, "structure_after_r2scan": {"lattice_angstrom": [[12.729, 0.058, -0.541], [0.058, 11.978, 0.394], [-0.541, 0.394, 11.894]], "sites_fractional": [["O", 0.4629, 0.1737, 0.3376], ["O", 0.1043, 0.813, 0.3205], ["Nb", 0.2839, 0.9502, 0.521], ["O", 0.6193, 0.8395, 0.4634], ["Ca", 0.8809, 0.9175, 0.1362], ["Ca", 0.8959, 0.5548, 0.7092], ["Ca", 0.1318, 0.9863, 0.214], ["Ca", 0.1019, 0.4453, 0.2652], ["O", 0.5205, 0.5609, 0.5891], ["Nb", 0.9586, 0.2699, 0.0367], ["N", 0.417, 0.2992, 0.5717], ["Ca", 0.9806, 0.8914, 0.4129], ["Nb", 0.5075, 0.2765, 0.4597], ["O", 0.6433, 0.9154, 0.8938], ["O", 0.2824, 0.923, 0.3632], ["Ca", 0.7465, 0.7771, 0.8589], ["Ca", 0.5954, 0.1606, 0.1975], ["O", 0.5867, 0.4353, 0.7795], ["N", 0.1744, 0.8752, 0.5778], ["Ca", 0.1044, 0.0624, 0.6501], ["O", 0.96, 0.6785, 0.557], ["Ca", 0.3543, 0.1637, 0.7082], ["O", 0.8784, 0.3799, 0.9541], ["Ca", 0.3999, 0.4473, 0.6932], ["O", 0.7374, 0.5203, 0.0859], ["O", 0.683, 0.0682, 0.3532], ["Ca", 0.777, 0.7836, 0.5475], ["Nb", 0.3961, 0.4283, 0.977], ["O", 0.7207, 0.2874, 0.1835], ["O", 0.2466, 0.3604, 0.3341], ["O", 0.1965, 0.162, 0.7839], ["O", 0.845, 0.7962, 0.3112], ["O", 0.4774, 0.5532, 0.0504], ["Ca", 0.7335, 0.1532, 0.5084], ["O", 0.8954, 0.3716, 0.6314], ["O", 0.0959, 0.871, 0.8516], ["O", 0.4742, 0.0959, 0.0479], ["O", 0.757, 0.8741, 0.6952], ["O", 0.0083, 0.4536, 0.4319], ["Ca", 0.4943, 0.7461, 0.5414], ["Ca", 0.1103, 0.552, 0.5772], ["Ca", 0.8293, 0.137, 0.2508], ["Nb", 0.5059, 0.2014, 0.9334], ["Ca", 0.6869, 0.8911, 0.2949], ["O", 0.4223, 0.9107, 0.5881], ["N", 0.3949, 0.3005, 0.8658], ["O", 0.1971, 0.0476, 0.0512], ["O", 0.0695, 0.489, 0.7517], ["Ca", 0.4568, 0.681, 0.8926], ["O", 0.5964, 0.7784, 0.1744], ["Ca", 0.1684, 0.5271, 0.9042], ["Ca", 0.0498, 0.2883, 0.7598], ["Ca", 0.0445, 0.0468, 0.9322], ["O", 0.9307, 0.9519, 0.59], ["O", 0.2659, 0.7794, 0.1726], ["O", 0.6478, 0.3201, 0.5267], ["O", 0.4056, 0.8086, 0.9948], ["Ca", 0.7458, 0.6754, 0.1774], ["Ca", 0.9028, 0.6195, 0.3823], ["O", 0.3422, 0.541, 0.8531], ["Ca", 0.5955, 0.9723, 0.7107], ["Ca", 0.8881, 0.5631, 0.0104], ["O", 0.5042, 0.1115, 0.8053], ["Ca", 0.2348, 0.2939, 0.5045], ["O", 0.5752, 0.7051, 0.7566], ["O", 0.0743, 0.2592, 0.9548], ["O", 0.9863, 0.3129, 0.1823], ["Ca", 0.0561, 0.7037, 0.1756], ["O", 0.9528, 0.5624, 0.2055], ["N", 0.2765, 0.3986, 0.0452], ["O", 0.7472, 0.5409, 0.3278], ["Ca", 0.7441, 0.0649, 0.9426], ["Ca", 0.617, 0.247, 0.7059], ["O", 0.6502, 0.2316, 0.9161], ["O", 0.5058, 0.3223, 0.0673], ["Ca", 0.2449, 0.8806, 0.9995], ["O", 0.9044, 0.1268, 0.0369], ["O", 0.8678, 0.7506, 0.0299], ["Nb", 0.2477, 0.7561, 0.3231], ["Ca", 0.5519, 0.9181, 0.037], ["Ca", 0.6984, 0.4073, 0.9486], ["Ca", 0.6392, 0.4987, 0.4587], ["Ca", 0.366, 0.3088, 0.2287], ["Ca", 0.8356, 0.4136, 0.2381], ["Ca", 0.4412, 0.7021, 0.1586], ["O", 0.2543, 0.0988, 0.5513], ["O", 0.9703, 0.0162, 0.2701], ["O", 0.7186, 0.0095, 0.1298], ["Nb", 0.9516, 0.328, 0.5059], ["Ca", 0.0353, 0.8007, 0.674], ["O", 0.38, 0.7012, 0.3929], ["O", 0.1892, 0.6101, 0.3172], ["Ca", 0.6008, 0.4419, 0.1829], ["N", 0.4953, 0.4078, 0.3488], ["N", 0.7534, 0.1035, 0.7173], ["O", 0.8615, 0.2524, 0.4086], ["O", 0.0677, 0.6554, 0.9917], ["Ca", 0.2473, 0.2038, 0.9617], ["Nb", 0.9918, 0.7916, 0.9339], ["O", 0.0444, 0.8762, 0.0693], ["O", 0.5677, 0.1197, 0.5593], ["O", 0.9768, 0.1046, 0.7577], ["Ca", 0.3487, 0.5052, 0.4172], ["O", 0.7553, 0.5691, 0.8318], ["O", 0.7331, 0.5973, 0.6014], ["Ca", 0.5234, 0.0084, 0.4312], ["Nb", 0.8587, 0.9995, 0.7262], ["Nb", 0.6356, 0.5719, 0.7148], ["O", 0.8857, 0.9368, 0.8873], ["O", 0.0684, 0.2446, 0.5658], ["O", 0.2578, 0.4722, 0.5683], ["O", 0.9286, 0.721, 0.8067]]}, "run_times": ["r²SCAN and HSE06 on the channel's crystal in our DFT code (8 atoms): 8 s on 16 vCPUs (Intel Xeon).", "melt, quench and vibrations of the glass with PET-MAD, 6 runs (112 atoms): 1,343 to 2,165 s each on 4 vCPUs (AMD EPYC, Intel Xeon).", "r²SCAN relaxation of the glass in our DFT code, 6 runs (112 atoms): 249 to 1,914 s each on 16 vCPUs (AMD EPYC, Intel Xeon).", "levels of the glass in our DFT code, once with HSE06 and twice with dielectric-dependent PBE0, 6 runs (112 atoms): 320 to 601 s each on 16 vCPUs (AMD EPYC, Intel Xeon).", "melt and quench of the insulator on the channel with PET-MAD, 10 runs (280 atoms): 1,275 to 2,240 s each on 16 vCPUs (AMD EPYC).", "r²SCAN relaxation of the stack in our DFT code, 10 runs (376 atoms): 302 to 714 s each on 16 vCPUs (AMD EPYC, Intel Xeon)."]}